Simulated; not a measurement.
{"formula": "Cu9V4O18Cl2", "space_group": "P-1", "property": "electric field gradients and quadrupole couplings", "method": {"name": "r²SCAN+U (U = 3 eV on Cu and 1 eV on V)", "program": "dft", "known_error": "In our tests on 74 crystals, none a known magnet or with a U, 83 quadrupole couplings lay typically 10% from the measured ones, but small ones can be far off, and in four salts with nearly degenerate d orbitals Fe's Mössbauer splittings were mostly 1.6 to 3 times too large."}, "notes": ["The gradients are for atoms at rest. Vzz is the tensor's principal value of largest size. A coupling is the size of eQVzz/h, for the isotope's tabulated quadrupole moment Q (Stone, IAEA, INDC(NDS)-0833, 2021). A site's number counts its element's sites in the structure's order.", "The gradients are those of the magnetic state, whose order, uneven filling of the orbitals or slight distortion can give a site a gradient or an asymmetry that the structure's symmetry forbids. Where it makes a site's atoms differ, the largest is given. An NQR line leaves out the hyperfine field of that order, which would split it.", "The remaining notes are on the crystal's structure and ground state.", "In our tests on ten oxides and oxychlorides of divalent Cu, the gap in r²SCAN with a U missed measured ones by 0.4 eV on average, and was from 1.0 too narrow to 0.4 too wide.", "r²SCAN+U can choose the wrong magnetic order, or give one to a crystal that really has none."], "caution": "Some of these results are doubtful; see the notes after them.", "structure": {"cell": {"a": 6.442, "b": 8.29, "c": 9.195, "alpha": 105, "beta": 96.32, "gamma": 107.43}, "sites": [["Cu", "1a", 0, 0, 0], ["Cu", "1b", 0, 0, 0.5], ["Cu", "1d", 0.5, 0, 0], ["Cu", "2i", 0.1427, 0.7208, 0.0258], ["Cu", "2i", 0.1708, 0.8317, 0.687], ["Cu", "2i", 0.4143, 0.5423, 0.6405], ["V", "2i", 0.1113, 0.5852, 0.3502], ["V", "2i", 0.3239, 0.2531, 0.8505], ["O", "2i", 0.0891, 0.782, 0.4616], ["O", "2i", 0.1106, 0.5854, 0.1697], ["O", "2i", 0.1285, 0.2343, 0.9648], ["O", "2i", 0.1332, 0.586, 0.6567], ["O", "2i", 0.1916, 0.8866, 0.9039], ["O", "2i", 0.2118, 0.0716, 0.683], ["O", "2i", 0.3427, 0.5391, 0.4193], ["O", "2i", 0.3909, 0.4411, 0.8071], ["O", "2i", 0.4543, 0.7759, 0.0519], ["Cl", "2i", 0.352, 0.1304, 0.2752]], "relaxed_in": "r²SCAN+U (U = 3 eV on Cu and 1 eV on V)", "starting_structure": "a measured one from the Crystallography Open Database"}, "values": {"sites": {"Cu1": {"Vzz_1e21_V_per_m2": -12.7, "asymmetry": 0.25, "Vzz_axis": "at 87° to its shortest bond (to O)", "isotope": "63Cu", "quadrupole_coupling_size_MHz": 67.4, "highest_NQR_line_MHz": 34.0}, "Cu2": {"Vzz_1e21_V_per_m2": -12.9, "asymmetry": 0.15, "Vzz_axis": "at 89° to its shortest bond (to O)", "isotope": "63Cu", "quadrupole_coupling_size_MHz": 68.8, "highest_NQR_line_MHz": 34.5}, "Cu3": {"Vzz_1e21_V_per_m2": -12.7, "asymmetry": 0.31, "Vzz_axis": "at 87° to its shortest bond (to O)", "isotope": "63Cu", "quadrupole_coupling_size_MHz": 67.7, "highest_NQR_line_MHz": 34.4}, "Cu4": {"Vzz_1e21_V_per_m2": -12.1, "asymmetry": 0.32, "Vzz_axis": "at 79° to its shortest bond (to O)", "isotope": "63Cu", "quadrupole_coupling_size_MHz": 64.3, "highest_NQR_line_MHz": 32.7}, "Cu5": {"Vzz_1e21_V_per_m2": -11.3, "asymmetry": 0.04, "Vzz_axis": "at 85° to its shortest bond (to O)", "isotope": "63Cu", "quadrupole_coupling_size_MHz": 60.2, "highest_NQR_line_MHz": 30.1}, "Cu6": {"Vzz_1e21_V_per_m2": -19.0, "asymmetry": 0.51, "Vzz_axis": "at 79° to its shortest bond (to O)", "isotope": "63Cu", "quadrupole_coupling_size_MHz": 101, "highest_NQR_line_MHz": 52.6}, "V1": {"Vzz_1e21_V_per_m2": 1.86, "asymmetry": 0.72, "isotope": "51V", "quadrupole_coupling_size_MHz": 2.34, "highest_NQR_line_MHz": 0.474}, "V2": {"Vzz_1e21_V_per_m2": 2.43, "asymmetry": 0.97, "isotope": "51V", "quadrupole_coupling_size_MHz": 3.06, "highest_NQR_line_MHz": 0.589}, "O1": {"Vzz_1e21_V_per_m2": -4.27, "asymmetry": 0.84, "isotope": "17O", "quadrupole_coupling_size_MHz": 2.64, "highest_NQR_line_MHz": 0.717}, "O2": {"Vzz_1e21_V_per_m2": 3.67, "asymmetry": 0.53, "isotope": "17O", "quadrupole_coupling_size_MHz": 2.27, "highest_NQR_line_MHz": 0.65}, "O3": {"Vzz_1e21_V_per_m2": -3.82, "asymmetry": 0.79, "isotope": "17O", "quadrupole_coupling_size_MHz": 2.36, "highest_NQR_line_MHz": 0.647}, "O4": {"Vzz_1e21_V_per_m2": -7.14, "asymmetry": 0.04, "isotope": "17O", "quadrupole_coupling_size_MHz": 4.42, "highest_NQR_line_MHz": 1.33}, "O5": {"Vzz_1e21_V_per_m2": 4.16, "asymmetry": 0.65, "isotope": "17O", "quadrupole_coupling_size_MHz": 2.58, "highest_NQR_line_MHz": 0.722}, "O6": {"Vzz_1e21_V_per_m2": -5.4, "asymmetry": 0.37, "isotope": "17O", "quadrupole_coupling_size_MHz": 3.34, "highest_NQR_line_MHz": 0.978}, "O7": {"Vzz_1e21_V_per_m2": 4.01, "asymmetry": 0.81, "isotope": "17O", "quadrupole_coupling_size_MHz": 2.48, "highest_NQR_line_MHz": 0.678}, "O8": {"Vzz_1e21_V_per_m2": 4.07, "asymmetry": 0.36, "isotope": "17O", "quadrupole_coupling_size_MHz": 2.52, "highest_NQR_line_MHz": 0.738}, "O9": {"Vzz_1e21_V_per_m2": -4.1, "asymmetry": 0.74, "isotope": "17O", "quadrupole_coupling_size_MHz": 2.54, "highest_NQR_line_MHz": 0.701}, "Cl": {"Vzz_1e21_V_per_m2": 4.11, "asymmetry": 0.96, "isotope": "35Cl", "quadrupole_coupling_size_MHz": 8.12, "highest_NQR_line_MHz": 4.64}}}, "ground_state": {"method": "r²SCAN+U", "program": "dft", "energy_above_hull_meV_per_atom": 0, "magnetic_order": "ferrimagnetic"}, "notes_on_the_results": {"notes": ["By Löwdin's projections, Cu2's d orbitals hold 9.23 electrons, and dxy + dx²−y² − (dxz + dyz)/2 − dz² is −0.66, with z along the axis of Vzz; Cu3's d orbitals hold 9.28 electrons, and dxy + dx²−y² − (dxz + dyz)/2 − dz² is −0.62, with z along the axis of Vzz; Cu6's d orbitals hold 9.22 electrons, and dxy + dx²−y² − (dxz + dyz)/2 − dz² is −0.67, with z along the axis of Vzz. These counts move charge from anions to cations, so they compare only between sites with like neighbours, and to about 0.03 electron. A positive imbalance makes Vzz more positive, but uneven p orbitals, which aren't counted, often outweigh it.", "Where the asymmetry is near 1, Vzz's sign and axis say little.", "The remaining notes are on the crystal's structure and ground state.", "The electrons with a U may settle in several states, and this is the lowest that a search found in this cell."]}, "run_times": {"this_property": ["r²SCAN+U single point with electric field gradients (33 atoms, 96 k-points, spin-polarised): 2.4 min on 16 vCPUs (AMD EPYC).", "r²SCAN+U single point (33 atoms, 96 k-points, spin-polarised): 2.5 min on 16 vCPUs (AMD EPYC).", "Together these used 79 vCPU-minutes."]}}